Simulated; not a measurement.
{"formula": "NaNF", "space_group": "P2_1/c", "property": "band gap", "method": {"name": "HSE06, without phonons or spin–orbit coupling, but for the values that name the coupling", "program": "dft"}, "values": {"band_gap_eV": 6.3, "gap_type": "direct", "valence_top_at": "Γ", "conduction_bottom_at": "Γ", "least_direct_gap_eV": 6.3, "band_gap_with_spin_orbit_eV": 6.3}, "structure": {"cell": {"a": 8.569, "b": 3.234, "c": 6.359, "beta": 96.13}, "sites": [["Na", "4e", 0.1335, 0.2501, 0.394], ["N", "4e", 0.4425, 0.0649, 0.4727], ["F", "4e", 0.1366, 0.7495, 0.6448]], "relaxed_in": "r²SCAN", "starting_structure": "a calculated one from the Alexandria database"}, "ground_state": {"method": "r²SCAN", "program": "dft", "energy_above_hull_meV_per_atom": 63, "band_gap_eV": 4.55, "magnetic_order": "none"}, "notes_on_the_results": {"notes": ["Spin–orbit coupling doesn't change the gap in r²SCAN on this structure, and so is taken not to change HSE06's."], "on_the_method": {"known_error": "In our tests on 19 halides to which it gave over 6 eV, HSE06 was 2 eV narrower than the measured gap on average."}}, "run_times": {"this_property": ["HSE06 single point with band energies (12 atoms, 30 k-points, bands at 7 k-points): 10 s on 16 vCPUs (Intel Xeon).", "r²SCAN+SOC single point with band energies (12 atoms, 60 k-points, with a search for the band edges over many further k-points): 14 s on 16 vCPUs (Intel Xeon).", "Together these used 6.4 vCPU-minutes.", "Of these, the runs added for a study of the band edges with spin–orbit coupling (methods run: r²SCAN+SOC) used 3.7 vCPU-minutes.", "A calculation may also rest on runs that weren't added for it."]}}